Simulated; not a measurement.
{"fragment": "AlH(CH3)Cl", "formula": "AlCH4Cl", "face": "NiAl(110)", "about": "Part of a network of reactions for the thermal atomic layer deposition of NiAl on itself. The slab was cut from the crystal at rev-vdW-DF2's lattice (a = 2.881 Å), and is 6.2 Å thick, with its lowest 50% of atoms held and Al and Ni outermost. In rev-vdW-DF2 it had the lowest surface energy of 8 endings of 5 low-index faces that aren't polar, each in its smallest cell, at chemical potentials midway between those of the film's equilibria with its two neighbouring solids. In rev-vdW-DF2's tests of this slab with Cl, CO and an adatom, a finer k-mesh than the energies' moved an energy of adsorption by up to 0.02 eV (1.2%), a wider cell (where the site was the same) by 0.01 eV (1.1%), and more held layers by 0.04 eV (2.9%), where the percentages are of those energies' mean size.", "method": "Plane-wave PAW DFT. rev-vdW-DF2 made the structures and vibrations, from starts that learned potentials proposed, and r²SCAN+rVV10, optB88-vdW and RPBE are single points on those structures. optB88-vdW is close kin to rev-vdW-DF2, so their agreement shows little, and RPBE has no dispersion, so it binds large fragments too weakly. A star marks what is adsorbed. Each fragment is alone in its cell on a clean face, where a film that grows is crowded and rough. Energies are electronic, with no zero-point energy unless they say so. The slab is Al32Ni32, with its lowest 32 atoms held, in a cell of 0.94 nm² by 25 Å, with a dipole correction. Its k-mesh is 2×2 shifted for structures and 3×3 for energies, which are extrapolated from a Gaussian smearing of 0.2 eV. Each energy had a search for lower electronic states. rev-vdW-DF2's also tested for a magnet, and the other methods have spin only where it found one. Free molecules and solids were relaxed in rev-vdW-DF2 too, in cells and meshes of their own, and each method has one cutoff for them and the slab. Atoms count as bonded within 1.22 times the sum of their covalent radii plus 0.1 Å, and hollows of different stacking aren't told apart. Wavenumbers are with the slab held still, so by the reduced mass the stretch of a bond to one of its atoms is too low, by up to about half where that atom is much the lighter.", "search": "The learned potential PET-MAD relaxed 112 starts, which were made by docking it at random sites. It then tried 64 changes to the lowest. Another learned potential relaxed 144 more starts. DFT relaxed 2 of the proposed structures.", "known_errors": ["Against 9 binding energies of H, O and small molecules on Ru, Rh and Ir, derived from measurements, the mean absolute error was 0.33 eV (29% of the mean size) in rev-vdW-DF2, 0.49 (43%) in r²SCAN+rVV10, 0.33 (29%) in optB88-vdW and 0.29 (25%) in RPBE. In rev-vdW-DF2, all of them were too strong. RPBE's error is mostly that of NH₃ and two alkanes, which it binds too weakly or not at all. In rev-vdW-DF2, 7 differences between them of over 0.2 eV (0.61 on average) were 25% off, and 100% had the right sign. So rev-vdW-DF2 missed our pass mark (0.2 eV and 25%, with differences under 50% off and 85% right in sign). Trends between faces are barely tested. No measured case had a halogen, a precursor or a large ligand, or was on Mo or a compound.", "In all 26 whole reactions that were checked against tabulated enthalpies (of metal halides, carbonyls and RuO₄), all four methods put the way from the gaseous precursor to the film too far uphill, by a mean 1.6 to 1.9 eV a molecule (47% to 57% of the mean size). Their spread doesn't show this error, and how it's shared among the steps is unknown.", "A random 75 early fragments were searched again, about three times as hard and from another seed. In rev-vdW-DF2 that found a state over 0.1 eV lower (3% of a mean formation energy) in 6 of them, by at most 0.8 eV. The larger ones among them had had about 50 to 65 starts on PET-MAD, where later ones have 112."], "first_starts_that_became_something_else_on_PET-MAD": {"Al(CH3)Cl* + H*": 9, "AlH(CH3)* + Cl*": 1}, "adsorption_energy_eV": {"reaction": "AlH(CH3)Cl(g) → AlH(CH3)Cl*", "rev-vdW-DF2": -1.94, "r²SCAN+rVV10": -2.27, "optB88-vdW": -1.87, "RPBE": -1.19, "range": "1.08 eV, 59% of their mean size (0.40 eV without RPBE)", "signs": "agree"}, "formation_energy_eV": {"reaction": "Al(solid) + CH4(g) + HCl(g) → AlH(CH3)Cl* + 0.5 H2(g)", "rev-vdW-DF2": -1.97, "r²SCAN+rVV10": -2.21, "optB88-vdW": -2.11, "RPBE": -1.18, "range": "1.03 eV, 55% of their mean size (0.24 eV without RPBE)", "signs": "agree"}, "desorption": {"about": "Whole, by detailed balance with an ideal gas, assuming that every collision sticks with no barrier, on 15 sites a nm². It may react sooner. The adsorbate's atoms vibrate harmonically on a rigid slab, with imaginary modes and those under 50 cm⁻¹ raised to that, which understates the entropy of what is loosely bound.", "°C": [200, 300, 400], "rev-vdW-DF2_zero_point_change_on_adsorbing_eV": 0.03, "free_energy_of_adsorption_at_10_Pa_eV": {"rev-vdW-DF2": [-0.62, -0.36, -0.1], "r²SCAN+rVV10": [-0.95, -0.68, -0.42], "optB88-vdW": [-0.55, -0.29, -0.03], "RPBE": [0.13, 0.39, 0.65]}, "log10_rate_constant_per_s": {"rev-vdW-DF2": [-2.6, 0.8, 3.2], "r²SCAN+rVV10": [-6.1, -2.1, 0.7], "optB88-vdW": [-1.9, 1.4, 3.7], "RPBE": [5.4, 7.4, 8.8], "range": [11.5, 9.5, 8.1], "range_without_RPBE": [4.2, 3.5, 3.0]}}, "in_rev-vdW-DF2": {"bonded": "Al to 2 Al and 2 Ni; Cl to 1 Al; H to 1 Ni", "bonds_to_the_slab_Å": {"Al1–Ni(s)": [2.46, 2.48], "Al1–Al(s)": [2.85, 2.91], "Cl6–Al(s)": [2.49], "H7–Ni(s)": [1.56]}, "own_bonds_Å": {"Al1–C2": 1.96, "C2–H3": 1.1, "C2–H4": 1.1, "C2–H5": 1.1, "Al1–Cl6": 2.28, "Al1–H7": 1.88}, "bader_charge_e": 0.04, "bader_charges_e": {"Al1": 2.04, "C2": -0.72, "H3": 0.01, "H4": 0.0, "H5": 0.01, "Cl6": -0.85, "H7": -0.45}, "work_function_eV": {"clean": 4.89, "with_it": 4.85}, "d_band_centre_of_the_bonded_atoms_when_clean_eV": -1.53, "largest_move_of_a_slab_atom_Å": 0.17, "wavenumbers_cm-1": "52 70 77 95 134 146 158 225 345 378 632 634 658 860 1172 1392 1395 1609 2930 3009 3011", "poses_and_their_eV_above_it_on_the_structures_mesh": [["Al to 2 Al and 2 Ni; Cl to 1 Al; H to 1 Ni", 0.0], ["Al to 2 Al and 1 Ni; Cl to 1 Al; H to 1 Al", 0.34]], "structure_Å": "Al1 0.00 0.00 1.95; C2 -1.07 0.44 3.53; H3 -0.43 0.87 4.32; H4 -1.86 1.17 3.29; H5 -1.55 -0.46 3.93; Cl6 1.80 -1.25 2.58; H7 1.01 1.52 1.51; Al(s) 1.81 -1.18 0.09; Al(s) -1.67 1.27 -0.08; Ni(s) -0.73 -1.06 -0.15; Ni(s) 0.88 1.24 -0.02"}, "run_times": ["a search for a fragment's poses with the learned potential PET-MAD (71 atoms): 443 s on 16 vCPUs (AMD EPYC).", "relaxations with a learned potential, and not DFT (71 atoms): 22 s on one shared H100.", "rev-vdW-DF2 relaxation of a slab, 3 runs (64 to 71 atoms): 23 to 95 s each on 16 vCPUs (AMD EPYC).", "rev-vdW-DF2 single point on a slab, with a search for lower electronic states, 3 runs (64 to 71 atoms): 12 to 250 s each on 16 vCPUs (AMD EPYC).", "r²SCAN+rVV10 single point on a slab, with a search for lower electronic states, 2 runs (64 to 71 atoms): 68 to 150 s each on 16 vCPUs (AMD EPYC).", "optB88-vdW single point on a slab, with a search for lower electronic states, 2 runs (64 to 71 atoms): 25 to 54 s each on 16 vCPUs (AMD EPYC).", "RPBE single point on a slab, with a search for lower electronic states, 2 runs (64 to 71 atoms): 17 to 40 s each on 16 vCPUs (AMD EPYC).", "rev-vdW-DF2 force constants of an adsorbate by finite differences in the DFT code, 2 runs (71 atoms): 276 to 359 s each on 16 vCPUs (AMD EPYC)."]}